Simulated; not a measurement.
{"formula": "Hf3Pd2N", "space_group": "Cmmm", "property": "relaxed structure and formation energy", "method": {"name": "r²SCAN", "program": "dft", "known_error": "On alloys and other crystals with few anions or none in our tests, it missed measured formation enthalpies by 0.05 eV per atom and volumes by 1.5% on average. Its competing phases and elements may have used any of our builds. Put on one zero, their energies agreed within 0.13 meV per atom in nine of ten, but about one magnetic run in fifty ended in another state."}, "notes": ["A learned potential took the relaxation's first steps, and DFT finished it. No distortion of lower symmetry was looked for, except any that an order of spins or orbitals brings, so the crystal may be unstable against one.", "The values with spin–orbit coupling rest on a further run, with no atom moved. All the others leave it out.", "The hull is built from a list of measured and predicted phases of these elements, in the same method. Most of those were relaxed by a learned potential and then loosely by DFT, which in a few left the potential's cell as it was.", "In our tests the cohesive energies of 22 transition metals missed by 0.4 eV per atom on average, and a compound carries its elements' errors in proportion.", "The states at the Fermi level are averaged over about 0.1 eV.", "A label such as Hf1 counts that element's sites, in the structure's order.", "The formation energy is relative to hcp Hf, fcc Pd (ferromagnetic in r²SCAN, unlike the real metal; the moments lower that metal by about 10 meV per Pd atom) and N₂ molecules.", "Our list of phases has no other structure of this formula, so none was compared."], "structure": {"cell": {"a": 4.54, "b": 13.233, "c": 3.208}, "sites": [["Hf", "2a", 0, 0, 0], ["Hf", "4j", 0, 0.3781, 0.5], ["Pd", "4i", 0, 0.1962, 0], ["N", "2b", 0.5, 0, 0]], "relaxed_in": "r²SCAN", "before_relaxation": {"source": "a calculated one from the Alexandria database", "space_group": "Cmmm", "cell": {"a": 4.553, "b": 13.389, "c": 3.21}, "sites": [["Hf", "2a", 0, 0, 0], ["Hf", "4j", 0, 0.3805, 0.5], ["Pd", "4i", 0, 0.1953, 0], ["N", "2b", 0.5, 0, 0]]}}, "values": {"formation_energy_eV_per_atom": -1.014, "energy_above_hull_meV_per_atom": 116, "cohesive_energy_eV_per_atom": 6.36, "band_gap_eV": 0.0, "states_at_fermi_level_per_eV_per_atom": 0.64, "unenhanced_sommerfeld_coefficient_mJ_per_K2_per_mol_of_atoms": 1.51, "density_g_per_cm3": 13.14, "volume_Å3_per_atom": 16.06, "magnetic_order": "none", "formation_energy_with_spin_orbit_eV_per_atom": -1.014, "band_gap_with_spin_orbit_eV": 0.0, "states_at_fermi_level_with_spin_orbit_per_eV_per_atom": 0.64, "dimensions_of_bonding": 3, "is_polar": false, "nearest_neighbours_Å": {"Hf–N": 2.27, "Hf–Pd": 2.6}, "neighbours": {"Hf1": "2 N at 2.27 Å (180° apart), 2 Pd at 2.60 Å and 10 Hf at 3.21 Å", "Hf2": "2 N at 2.27 Å (90° apart), 6 Pd (2 at 2.89 and 4 at 2.95 Å) and 7 Hf (6 at 3.21 and 1 at 3.22 Å)", "Pd": "7 Hf (1 at 2.60, 2 at 2.89 and 4 at 2.95 Å) and 4 Pd (2 at 2.68 and 2 at 3.21 Å)", "N": "6 Hf at 2.27 Å [NHf₆ octahedron]"}, "lowest_mixture_of_other_formulas": [{"formula": "Hf4Pd2N", "space_group": "Fd-3m", "share_of_atoms": 0.667, "formation_energy_eV_per_atom": -1.032, "structure_is_by_analogy": true}, {"formula": "HfPd3", "space_group": "P6_3/mmc", "share_of_atoms": 0.191, "formation_energy_eV_per_atom": -0.881, "structure_is_from": "the Materials Project"}, {"formula": "HfN", "space_group": "P6_3/mmc", "share_of_atoms": 0.143, "formation_energy_eV_per_atom": -1.918, "structure_is_from": "OQMD"}], "energy_above_that_mixture_meV_per_atom": 116}, "notes_on_the_results": {"notes": ["The HfN in the mixture lies 39 meV per atom below a measured form, which is in space group Fm-3m (COD 1539063).", "No lower state came from starting with parallel or opposed spins."]}, "run_times": {"relaxation_and_ground_state": ["The learned potential PET-MAD, first guess at the structure, which DFT may not use (6 atoms): 10 s on 4 vCPUs (AMD EPYC).", "r²SCAN single point, 12 runs: from 13 s (6 atoms, 336 k-points, light settings) to 60 s (12 atoms, 160 k-points, spin-polarised, light settings) on 4 vCPUs (Intel Xeon), summing to 5.8 min.", "r²SCAN single point, 2 runs (12 atoms, spin-polarised, light settings): 8 s (168 k-points) and 26 s (192 k-points) on 16 vCPUs (AMD EPYC).", "r²SCAN relaxation (6 atoms, 384 k-points, 6 steps): 26 s on 4 vCPUs (Intel Xeon).", "r²SCAN single point with band energies (6 atoms, 432 k-points, bands at 367 k-points): 9 s on 16 vCPUs (Intel Xeon).", "r²SCAN single point with density of states (6 atoms, 243 k-points, 1,944-point k-mesh for the density of states): 21 s on 4 vCPUs (Intel Xeon).", "r²SCAN+SOC single point with density of states (6 atoms, 243 k-points, 1,944-point k-mesh for the density of states): 22 s on 16 vCPUs (AMD EPYC).", "Together these used 44 vCPU-minutes."]}}